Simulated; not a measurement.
{"formula": "Li4Ta3NbO12", "space_group": "R3", "property": "point defect", "of": {"defect": "Nb on Ta's site", "site": ["Ta", "3a", 0, 0, 0.3905]}, "method": {"name": "HSE06 supercell at one k-point, with the atoms held where r²SCAN left them after a search in PBEsol, and corrected for its size", "program": "VASP 6.6.1, with our DFT code for the band gap and the permittivities, and pydefect 0.10.1 for the correction", "known_error": "This sort of defect wasn't checked systematically, but donors' levels deeper than 0.1 eV were 0.3 eV from measured ones on average, and anion vacancies' 0.5 eV."}, "notes": ["An electron that might trap itself beside it wasn't sought. Only the nearest neighbours are listed, so longer bonds may be left out.", "The remaining notes are on the crystal's structure and ground state.", "In a wide-gap oxide of Ti, V, Nb, Ta, Mo or W, the gap in r²SCAN is typically 0 to 15% below the measured edge of absorption, by our tests."], "caution": "Some of these results are doubtful; see the notes after them.", "values": {"host_band_gap_eV": 5.18, "stable_charges": null, "transition_levels": [{"charges": "+3/0", "above_valence_band_eV": null, "below_conduction_band_eV": null}, {"charges": "0/-1", "above_valence_band_eV": 4.64, "below_conduction_band_eV": 0.54}]}, "structure": {"cell": {"a": 5.136, "c": 27.638}, "sites": [["Li", "3a", 0, 0, 0], ["Li", "3a", 0, 0, 0.2489], ["Li", "3a", 0, 0, 0.4987], ["Li", "3a", 0, 0, 0.7482], ["Ta", "3a", 0, 0, 0.1405], ["Ta", "3a", 0, 0, 0.3905], ["Ta", "3a", 0, 0, 0.8904], ["Nb", "3a", 0, 0, 0.6402], ["O", "9b", 0.0459, 0.7025, 0.3567], ["O", "9b", 0.0469, 0.3439, 0.1067], ["O", "9b", 0.0469, 0.3436, 0.6066], ["O", "9b", 0.0471, 0.703, 0.8567]], "relaxed_in": "r²SCAN", "starting_structure": "an ordered model of a disordered alloy, made by putting other elements into a structure from the Materials Project or the Crystallography Open Database and relaxing it with the learned potential PET-OMat"}, "ground_state": {"method": "r²SCAN", "program": "our DFT code", "energy_above_hull_meV_per_atom": 1, "magnetic_order": "none"}, "notes_on_the_results": {"notes": ["Charges from +4 to −2 were calculated, in a supercell of 80 atoms whose images lie 10.3 Å apart. There, at one mean-value k-point, away from Γ, VASP relaxed 22 defect structures with PBEsol, and then, with r²SCAN, the best at each charge that the defect held. A relaxation stops, often at its first step in the second functional, once it is predicted to gain under 4 meV more in the first or 8 meV in the second, and that gain is counted. One that runs out of steps may have up to 50 meV left. The size correction (after Kumagai and Oba) uses a static permittivity of 32 to 41 by axis. Of three sites it is on the one that is lowest at a charge of 0, by 0.00 and 0.01 eV in PBEsol. Its other charges were started only there, and on another site its levels may differ.", "VASP then ran HSE06 on six of the defect's structures and on the perfect cell, with the atoms held. Those are the states that were stable in r²SCAN or might become so, and the hybrid hasn't tested any other charge. The valence-band top is the perfect cell's highest level, moved by r²SCAN's step from its k-point to the true top, and the gap of 5.2 eV is HSE06's by our DFT code. These values leave out spin–orbit coupling, which narrows the ground state's gap by 0.08 eV.", "The study in r²SCAN has these doubts. The closed shell at a charge of +2 came out unstable beside a stable open one, from whose structure it wasn't started. So a lower form or spin of it may have been missed, and its energy and levels aren't settled. The hybrid ran only on its structures, so a level beside a charge of +2 isn't settled here either.", "A carrier is widely spread in the hybrid. In so small a cell its exchange with itself and the size correction then make its level too deep, so that isn't settled.", "A charge of −2 isn't counted, since its last carriers are probably the band's own, which only so small a cell holds near the defect.", "As the Fermi level rises through the gap, the defect's charge seems to go from +3 to 0, then −1, then −2. (+3/0) isn't settled, and came out 0.98 eV above the valence-band top and 4.20 eV below the conduction-band bottom. It takes more than one electron at once (negative U), and there the charge +2 lies 0.20 eV higher and +1 lies 0.34 eV higher. (0/−1) lies 4.64 eV above the valence-band top and 0.54 eV below the conduction-band bottom. (−1/−2) isn't settled, and came out 5.06 eV above the valence-band top and 0.13 eV below the conduction-band bottom.", "Counting from the valence-band top, the study from r²SCAN's energies, in the same gap, has (+3/0) at 0.88 eV; (0/−1) at 4.55 eV. Not all of that study's levels are settled.", "At a charge of 0, it has 6 O at 1.90 to 2.12 Å, where Ta had 6 O at 1.90 to 2.09 Å. At a charge of −1, with one unpaired electron and 76% of the atoms' spin on three Nb, it has 6 O at 1.92 to 2.12 Å, where Ta had 6 O at 1.90 to 2.09 Å. At a charge of −2, it has 6 O at 1.92 to 2.12 Å, where Ta had 6 O at 1.90 to 2.09 Å. At a charge of +3, with one unpaired electron and 90% of the atoms' spin on two O, it has 6 O at 1.86 to 2.21 Å, where Ta had 6 O at 1.90 to 2.09 Å, and lies 0.6 Å off the site, and 2 O atoms have moved 0.7 to 0.9 Å off their sites.", "At a charge of +3, HSE06 leaves a force of 1.3 eV/Å, net of any in the perfect cell, on an atom, so that state might gain up to some tenths of an eV by relaxing. At a charge of −2 a carrier has a wide orbital, which in so small a cell gains up to 0.16 eV too much by exchange with itself, so it may be bound that much less.", "Where Nb has a partly filled d or f shell, its levels are less sure, since its structures and spins are r²SCAN's, and a hybrid too can misplace such a shell. That near the conduction-band bottom, and at so high a charge, (−1/−2) may not lie in the gap at all, given the error of the correction for the cell's size.", "In the study in r²SCAN, the last electron at a charge of −1 is bound hardly more deeply, if at all, than one that traps itself in the perfect crystal, which gains 0.65 eV with its self-interaction avoided. So it may belong or pass to the host, and that charge may not be stable. In such a compound of Nb and Ta, HSE06's gap may be too wide as well as too narrow, and the levels' depths err with it."]}, "run_times": {"this_property": ["Our DFT code, r²SCAN single point (20 atoms, 49 k-points): 9 s on 4 vCPUs (AMD EPYC).", "Our DFT code, HSE06 single point with band energies (20 atoms, 32 k-points, bands at 4 k-points): 54 s on 16 vCPUs (AMD EPYC).", "Our DFT code, r²SCAN single point with band energies (20 atoms, 108 k-points, bands at 4 k-points): 15 s on 4 vCPUs (AMD EPYC).", "Our DFT code, r²SCAN DFPT Γ-point phonons, permittivity and Born charges with their ground state (20 atoms, 49 k-points, 49-point k-mesh for the density and further k-points of its own for the field's response): 32 s on 16 vCPUs (AMD EPYC).", "pydefect, finite-size charge corrections, 33 runs: 2 to 4 s each on 4 vCPUs, summing to 76 s.", "Its runs, timed or not, include those on the perfect crystal, and the semilocal search for the defect's structures."]}}